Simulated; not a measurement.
{"formula": "Sr3Mg7Ge4", "space_group": "C2/m", "property": "relaxed structure and formation energy", "method": {"name": "r²SCAN", "program": "dft", "known_error": "On alloys and other crystals with few anions or none in our tests, it missed measured formation enthalpies by 0.05 eV per atom and volumes by 1.5% on average. Its competing phases and elements may have used any of our builds. Put on one zero, their energies agreed within 0.13 meV per atom in nine of ten, but about one magnetic run in fifty ended in another state."}, "notes": ["A learned potential took the relaxation's first steps, and DFT finished it. No distortion of lower symmetry was looked for, except any that an order of spins or orbitals brings, so the crystal may be unstable against one.", "The hull is built from a list of measured and predicted phases of these elements, in the same method. Most of those were relaxed by a learned potential and then loosely by DFT, which in a few left the potential's cell as it was.", "The states at the Fermi level are averaged over about 0.1 eV.", "A label such as Sr1 counts that element's sites, in the structure's order.", "The formation energy is relative to fcc Sr (ferromagnetic in r²SCAN, unlike the real metal; the moments lower that metal by about 8 meV per Sr atom), hcp Mg and diamond Ge.", "Our list of phases has no other structure of this formula, so none was compared."], "structure": {"cell": {"a": 17.298, "b": 4.489, "c": 10.599, "beta": 124.72}, "sites": [["Sr", "2a", 0, 0, 0], ["Sr", "4i", 0.3046, 0, 0.2965], ["Mg", "2c", 0, 0, 0.5], ["Mg", "4i", 0.1655, 0, 0.4271], ["Mg", "4i", 0.3186, 0, 0.9793], ["Mg", "4i", 0.4914, 0, 0.7051], ["Ge", "4i", 0.1208, 0, 0.8385], ["Ge", "4i", 0.3427, 0, 0.732]], "relaxed_in": "r²SCAN", "before_relaxation": {"source": "a calculated one from the Alexandria database", "space_group": "C2/m", "cell": {"a": 17.344, "b": 4.509, "c": 10.664, "beta": 124.62}, "sites": [["Sr", "2a", 0, 0, 0], ["Sr", "4i", 0.3059, 0, 0.2982], ["Mg", "2c", 0, 0, 0.5], ["Mg", "4i", 0.165, 0, 0.4282], ["Mg", "4i", 0.3181, 0, 0.9786], ["Mg", "4i", 0.4913, 0, 0.7062], ["Ge", "4i", 0.1203, 0, 0.8378], ["Ge", "4i", 0.3421, 0, 0.7323]]}}, "values": {"formation_energy_eV_per_atom": -0.444, "energy_above_hull_meV_per_atom": 43, "cohesive_energy_eV_per_atom": 2.79, "band_gap_eV": 0.0, "states_at_fermi_level_per_eV_per_atom": 0.28, "unenhanced_sommerfeld_coefficient_mJ_per_K2_per_mol_of_atoms": 0.66, "density_g_per_cm3": 3.55, "volume_Å3_per_atom": 24.16, "magnetic_order": "none", "dimensions_of_bonding": 3, "is_polar": false, "nearest_neighbours_Å": {"Mg–Ge": 2.74, "Sr–Ge": 3.28}, "neighbours": {"Sr1": "6 Ge (2 at 3.37 and 4 at 3.42 Å) and 10 Mg (2 at 3.73, 4 at 3.76 and 4 at 3.78 Å)", "Sr2": "4 Ge (2 at 3.28 and 2 at 3.29 Å) and 10 Mg at 3.32 to 3.64 Å", "Mg1": "2 Ge at 2.95 Å, 6 Mg (4 at 3.19 and 2 at 3.36 Å) and 4 Sr at 3.58 Å", "Mg2": "3 Ge (2 at 2.76 and 1 at 2.92 Å), 5 Mg (2 at 3.17, 2 at 3.29 and 1 at 3.36 Å) and 4 Sr (1 at 3.39, 2 at 3.49 and 1 at 3.73 Å)", "Mg3": "4 Ge (2 at 2.75, 1 at 2.85 and 1 at 2.88 Å), 1 Mg at 3.08 Å and 5 Sr (2 at 3.32, 1 at 3.51 and 2 at 3.76 Å) [2 more Mg at 3.47 Å]", "Mg4": "3 Ge (1 at 2.74 and 2 at 2.91 Å), 5 Mg (1 at 3.08, 2 at 3.17 and 2 at 3.19 Å) and 4 Sr (1 at 3.54, 1 at 3.64 and 2 at 3.78 Å)", "Ge1": "6 Mg at 2.75 to 2.95 Å and 3 Sr (2 at 3.29 and 1 at 3.37 Å) [1 more Sr at 4.01 Å]", "Ge2": "5 Mg at 2.74 to 2.92 Å and 4 Sr (2 at 3.28 and 2 at 3.42 Å)"}, "lowest_mixture_of_other_formulas": [{"formula": "SrMgGe", "space_group": "P4/nmm", "share_of_atoms": 0.643, "formation_energy_eV_per_atom": -0.64, "structure_is_by_analogy": true}, {"formula": "Mg2Ge", "space_group": "Fm-3m", "share_of_atoms": 0.214, "formation_energy_eV_per_atom": -0.351, "structure_is_from": "the Materials Project"}, {"formula": "Mg", "share_of_atoms": 0.143}], "energy_above_that_mixture_meV_per_atom": 43}, "notes_on_the_results": {"notes": ["The relaxed crystal is itself among the listed phases, one from Alexandria.", "No moments survive from a start with parallel spins.", "Its electrons could fill whole bands, but these overlap the next by at least 0.77 eV."]}, "run_times": {"relaxation_and_ground_state": ["The learned potential PET-MAD, first guess at the structure, which DFT may not use (14 atoms): 11 s on 4 vCPUs (Intel Xeon).", "r²SCAN single point, 3 runs (14 atoms): from 15 s (96 k-points, light settings) to 29 s (96 k-points, spin-polarised, light settings) on 4 vCPUs (Intel Xeon), summing to 62 s.", "r²SCAN single point (14 atoms, 288 k-points): 16 s on 16 vCPUs (AMD EPYC).", "r²SCAN relaxation (14 atoms, 120 k-points, 5 steps): 26 s on 4 vCPUs (AMD EPYC 9R45).", "r²SCAN single point with band energies (14 atoms, 135 k-points, bands at 218 k-points): 57 s on 4 vCPUs (Intel Xeon 6975P-C).", "Together these used 15 vCPU-minutes."]}}